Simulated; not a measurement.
{"formula": "SnIrS4", "space_group": "C2/m", "property": "orbital make-up of the electronic states", "method": {"name": "r²SCAN+rVV10, with Löwdin's projections of the states", "program": "our DFT code", "known_error": "In our tests on 61 crystals, our DFT code and VASP agreed within 0.05 eV on a centre and 1 point on a share nine times in ten, but another choice of orbitals often changes a share by 10 to 60% of itself, and typically moves a centre by 0.1 eV, or by 0.3 for an early metal's d and 0.7 for a metal's p."}, "notes": ["Our DFT code projects the states on free atoms' orbitals, made orthogonal by Löwdin's method, and our own script averages over energy, so counts and shares are approximate.", "A shell's centre is the mean energy of the middle 80% of its filled states, over all its element's atoms, and its marks are the means around their 10% and 90% points. Its count includes its share of the bonds, so a formally empty shell has one too.", "Energies are from the Fermi level, and states are counted down to −12 eV, or −17 for Sn 5s, Sn 5p and S 3p. A shell may have gaps between its marks, so its centre is a mean and needn't be a level. Weight in a distant band can pull a mark far out, and the centre too.", "Densities of states are of both spins, and are converged to about 5%, except beside narrow peaks and in dips. Those at the Fermi level are averaged over about 0.1 eV, so beside a steep edge they take in its tail.", "The rest of the states lies in shells that aren't named, such as most elements' outer s, or in no orbital, as between the atoms. Most metals' empty p shells aren't projected on, so their neighbours' counts and shares take in part of that weight.", "These states are calculated without spin–orbit coupling, which would split Ir 5d and Sn 5p."], "caution": "The crystal's structure or ground state is in some doubt; see the notes after the results.", "structure": {"cell": {"a": 11.03, "b": 3.579, "c": 6.31, "beta": 101.22}, "sites": [["Sn", "2a", 0, 0, 0], ["Ir", "2d", 0, 0.5, 0.5], ["S", "4i", 0.1174, 0, 0.3923], ["S", "4i", 0.3732, 0, 0.1543]], "relaxed_in": "r²SCAN+rVV10", "starting_structure": "a calculated one from the Alexandria database"}, "values": {"filled_shells": {"Sn 5s": {"electrons_per_atom": 1.3, "centre_eV": -7.43, "lower_mark_eV": -13.9, "upper_mark_eV": -2.4}, "Sn 5p": {"electrons_per_atom": 1.9, "centre_eV": null, "lower_mark_eV": null, "upper_mark_eV": -1.3}, "Ir 5d": {"electrons_per_atom": 7.4, "centre_eV": -2.79, "lower_mark_eV": -5.3, "upper_mark_eV": -0.4}, "S 3p": {"electrons_per_atom": 4.4, "centre_eV": -2.92, "lower_mark_eV": -5.8, "upper_mark_eV": -0.5}}, "states_at_the_fermi_level_per_eV_per_atom": 0.8, "mean_states_per_eV_per_atom_in_ranges_from_the_fermi_level": {"−1.5 to 0 eV": 0.88, "−0.3 to 0 eV": 0.78, "0 to 0.3 eV": 0.54, "0 to 1.5 eV": 0.11}, "shares_at_the_fermi_level_percent": {"S 3p": 63, "Ir 5d": 32, "Sn 5p": 2, "the rest": 3}, "states_at_the_fermi_level_per_eV_per_atom_of_its_element": {"Sn 5s": 0.014, "Sn 5p": 0.08, "Ir 5d": 1.52, "S 3p": 0.76}}, "ground_state": {"method": "r²SCAN+rVV10", "program": "our DFT code", "energy_above_hull_meV_per_atom": 92, "magnetic_order": "ferromagnetic", "kind_of_order_is_decided_in_this_method": false}, "notes_on_the_results": {"notes": ["Part of Sn 5p lies far down, among the s bands, which pull its lower mark down to −13.4 eV, and can pull its centre too, which comes out at −6.31 eV, so neither is given as a value.", "Within 1.5 eV of the Fermi level the density of states, per eV and atom and averaged over about 0.1 eV, is highest (1.17) at −0.65 eV. It stays above half of that from −2.68 to +0.13 eV, which reaches beyond those 1.5 eV. Within 1.5 eV of the Fermi level it is lowest (0.000) at +1.30 eV.", "The remaining notes are on the crystal's structure and ground state.", "DFT often gives a metal weak moments that the real one lacks, so this one's may not be real.", "The moments vanish in a run with spin–orbit coupling, so the magnetic order that is given may exist only without it."]}, "run_times": {"this_property": ["Our DFT code, r²SCAN+rVV10 single point with density of states, 3 runs (6 atoms, 3,971-point k-mesh for the density of states, spin-polarised): from 1.7 min (726 k-points) to 4.2 min (2,304 k-points) on 16 vCPUs, summing to 7.8 min."]}}